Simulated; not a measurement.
{"formula": "CsBiHg2Br8", "space_group": "P-1", "property": "relaxed structure and formation energy", "method": {"name": "r²SCAN+rVV10", "program": "dft"}, "notes": ["The values with spin–orbit coupling rest on a further run, with no atom moved. All the others leave it out. In our tests on four compounds of Pb, formation energies lay 0.12 eV per atom below measured enthalpies on average without the coupling, and 0.03 below with it.", "The hull is built from a list of measured and predicted phases of these elements, in the same method. Most of those were relaxed by a learned potential and then loosely by DFT, which in a few left the potential's cell as it was.", "Without spin–orbit coupling, which lowers free atoms of Tl, Pb, Bi and Po, the cohesive energy is too high.", "A label such as Br1 counts that element's sites, in the structure's order.", "Our list of phases has no other structure of this formula, so none was compared."], "caution": "Some of these results are doubtful; see the notes after them.", "values": {"formation_energy_eV_per_atom": -0.868, "energy_above_hull_meV_per_atom": 49, "cohesive_energy_eV_per_atom": 2.26, "band_gap_eV": 2.4, "gap_is_direct": false, "least_direct_gap_eV": 2.46, "density_g_per_cm3": 5.39, "volume_Å3_per_atom": 35.51, "magnetic_order": "none", "formation_energy_with_spin_orbit_eV_per_atom": -0.833, "band_gap_with_spin_orbit_eV": 2.36, "least_direct_gap_with_spin_orbit_eV": 2.44, "dimensions_of_bonding": 3, "is_polar": false, "nearest_neighbours_Å": {"Hg–Br": 2.55, "Bi–Br": 2.84, "Cs–Br": 3.6}, "neighbours": {"Cs": "10 Br at 3.60 to 4.18 Å", "Bi": "6 Br (2 at 2.84, 2 at 2.87 and 2 at 2.89 Å) [BiBr₆ octahedron, angles 87 to 93°]", "Hg": "5 Br at 2.55 to 3.02 Å", "Br1": "1 Hg at 2.86 Å, 1 Bi at 2.89 Å (Hg–Br–Bi 111°) and 2 Cs at 3.92 and 4.18 Å", "Br2": "1 Bi at 2.84 Å, 1 Hg at 2.96 Å (Bi–Br–Hg 83°) and 1 Cs at 3.60 Å", "Br3": "1 Hg at 2.60 Å and 1 Bi at 2.87 Å (Hg–Br–Bi 89°)", "Br4": "2 Hg at 2.55 and 3.02 Å (95° apart) and 2 Cs at 3.76 and 3.87 Å"}, "shortest_distances_of_other_pairs_Å": {"Bi–Hg": 3.84}, "lowest_mixture_of_other_formulas": [{"formula": "HgBr2", "space_group": "Cmc2_1", "share_of_atoms": 0.5, "formation_energy_eV_per_atom": -0.542, "structure_is_from": "the Materials Project"}, {"formula": "Cs3Bi2Br9", "space_group": "P6_3/mmc", "share_of_atoms": 0.389, "formation_energy_eV_per_atom": -1.427, "structure_is_by_analogy": true}, {"formula": "BiBr3", "space_group": "R-3", "share_of_atoms": 0.111, "formation_energy_eV_per_atom": -0.814, "structure_is_by_analogy": true}], "energy_above_that_mixture_meV_per_atom": 49}, "structure": {"cell": {"a": 6.76, "b": 7.068, "c": 9.409, "alpha": 76.7, "beta": 78.28, "gamma": 81.7}, "sites": [["Cs", "1a", 0, 0, 0], ["Bi", "1g", 0, 0.5, 0.5], ["Hg", "2i", 0.4904, 0.5449, 0.2108], ["Br", "2i", 0.0836, 0.5337, 0.7822], ["Br", "2i", 0.1939, 0.8372, 0.342], ["Br", "2i", 0.3877, 0.2766, 0.4455], ["Br", "2i", 0.5387, 0.7673, 0.9534]], "relaxed_in": "r²SCAN+rVV10", "before_relaxation": {"source": "a calculated one from the Alexandria database", "space_group": "P-1", "cell": {"a": 6.956, "b": 8.091, "c": 10.161, "alpha": 69.16, "beta": 82.81, "gamma": 87.73}, "sites": [["Cs", "1a", 0, 0, 0], ["Bi", "1g", 0, 0.5, 0.5], ["Hg", "2i", 0.4434, 0.5445, 0.2024], ["Br", "2i", 0.1572, 0.4602, 0.7607], ["Br", "2i", 0.2473, 0.7942, 0.3352], ["Br", "2i", 0.2955, 0.2757, 0.4183], ["Br", "2i", 0.4674, 0.7629, 0.9472]]}}, "notes_on_the_results": {"notes": ["DFT reaches this structure both by itself and after a learned potential has taken the relaxation's first steps. No distortion of lower symmetry was looked for, except any that an order of spins or orbitals brings, so the crystal may be unstable against one.", "The crystal's relaxation moved far from the starting structure.", "Through its 6 Br, Bi shares edges with 2 Hg, and corners with 2 Hg. Through its 5 Br, Hg shares edges with 1 Bi and 1 Hg, and a corner with 1 Bi. That count leaves out Cs.", "The crystal's strongest bonds, judged by their lengths, formed layers before its relaxation, and now form a three-dimensional network. A bond that joins them, Hg–Br, has shortened from 3.35 to 3.02 Å.", "The formation energy is relative to bcc Cs, rhombohedral Bi, solid Hg and solid Br₂.", "The Cs₃Bi₂Br₉ in the mixture lies 4 meV per atom below a measured form, which is in space group P-3m1 (COD 2106376).", "No moments survive from a start with parallel spins.", "The band gap is indirect, from a point near k = (0.17, −0.06, 0.44) to Γ. The least direct gap lies at Γ. Here k is in the reciprocal axes of the conventional cell.", "Spin–orbit coupling narrows the gap in r²SCAN+rVV10 little, if at all. In our tests on such compounds of Pb, Bi or Po, that gap was typically 20 to 30% narrower than HSE06's, which may itself be too wide."], "on_the_method": {"known_error": "On compounds with a large volume per atom in our tests, it missed measured formation enthalpies by 0.06 eV per atom and volumes by 1.7% on average. Its competing phases and elements may have used any of our builds. Put on one zero, their energies agreed within 0.13 meV per atom in nine of ten, but about one magnetic run in fifty ended in another state."}}, "run_times": {"relaxation_and_ground_state": ["The learned potential PET-MAD, first guess at the structure, which DFT may not use (12 atoms): 13 s on 4 vCPUs (Intel Xeon).", "r²SCAN+rVV10 single point, 2 runs (12 atoms, 24 k-points, spin-polarised): 6 to 10 s each on 16 vCPUs.", "r²SCAN+rVV10 single point (12 atoms, 18 k-points): 13 s on 4 vCPUs (Intel Xeon).", "r²SCAN+rVV10 relaxation, 4 runs (12 atoms): from 8 s (18 k-points, 2 steps) to 22 s (24 k-points, 9 steps) on 16 vCPUs, summing to 50 s.", "r²SCAN+rVV10 single point with band energies, 4 runs (12 atoms, 32 k-points): from 6 s (bands at 30 k-points) to 15 s (bands at 104 k-points) on 16 vCPUs, summing to 45 s.", "r²SCAN+rVV10+SOC single point with band energies (12 atoms, 18 k-points, bands at 14 k-points): 20 s on 16 vCPUs (Intel Xeon).", "Together these used 37 vCPU-minutes."]}}